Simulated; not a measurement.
{"formula": "Co2NiRh", "space_group": "Pmma", "property": "relaxed structure and formation energy", "method": {"name": "r²SCAN", "program": "dft", "known_error": "On magnetic metals in our tests, it missed measured formation enthalpies by 0.08 eV per atom and volumes by 2% on average. Its competing phases and elements may have used any of our builds. Put on one zero, their energies agreed within 0.13 meV per atom in nine of ten, but about one magnetic run in fifty ended in another state."}, "notes": ["A learned potential took the relaxation's first steps, and DFT finished it. No distortion of lower symmetry was looked for, except any that an order of spins or orbitals brings, so the crystal may be unstable against one.", "The hull is built from a list of measured and predicted phases of these elements, in the same method. Most of those were relaxed by a learned potential and then loosely by DFT, which in a few left the potential's cell as it was.", "In our tests the cohesive energies of 22 transition metals missed by 0.4 eV per atom on average, and a compound carries its elements' errors in proportion.", "The states at the Fermi level are averaged over about 0.1 eV.", "A label such as Co1 counts that element's sites, in the structure's order.", "The formation energy is relative to ferromagnetic fcc Co (lower in r²SCAN than its usual form), ferromagnetic fcc Ni and fcc Rh.", "Our list of phases has no other structure of this formula, so none was compared.", "r²SCAN puts the magnetic metals Cr, Fe and Co too low in energy beside many of their compounds, so one that has been made can seem unstable, most of all where that element is among its competing phases. In our tests, the formation energies of CoSb, Co₂P, Zr₂Co, HfCo₂, FeGe, FeSi and Cr₃Si lay about 0.1 to 0.2 eV per atom above measured ones, but those of Pt's alloys with Cr or Fe (CrPt₃, FePt, FePt₃ and Fe₃Pt) lay about as far below.", "The calculation leaves out spin–orbit coupling, which is strong on Rh, and can change or remove the moments, and with them the order and any gap.", "r²SCAN can give a metal moments that are too large, or that the real one lacks, and can choose the wrong order."], "structure": {"cell": {"a": 3.623, "b": 3.598, "c": 7.15}, "sites": [["Co", "2e", 0.25, 0, 0.1183], ["Co", "2f", 0.25, 0.5, 0.8827], ["Ni", "2e", 0.25, 0, 0.6311], ["Rh", "2f", 0.25, 0.5, 0.3645]], "relaxed_in": "r²SCAN", "before_relaxation": {"source": "a calculated one from the Alexandria database", "space_group": "Pmma", "cell": {"a": 3.641, "b": 3.627, "c": 7.209}, "sites": [["Co", "2e", 0.25, 0, 0.1162], ["Co", "2f", 0.25, 0.5, 0.8845], ["Ni", "2e", 0.25, 0, 0.6355], ["Rh", "2f", 0.25, 0.5, 0.3661]]}}, "values": {"formation_energy_eV_per_atom": 0.015, "energy_above_hull_meV_per_atom": 41, "cohesive_energy_eV_per_atom": 4.87, "band_gap_eV": 0.0, "states_at_fermi_level_per_eV_per_atom": 0.94, "unenhanced_sommerfeld_coefficient_mJ_per_K2_per_mol_of_atoms": 2.21, "density_g_per_cm3": 9.96, "volume_Å3_per_atom": 11.65, "magnetic_order": "ferromagnetic", "kind_of_order_is_decided_in_this_method": true, "net_moment_μB_per_formula_unit": 5.58, "dimensions_of_bonding": 3, "is_polar": false, "nearest_neighbours_Å": {"Co–Co": 2.46, "Co–Rh": 2.52, "Co–Ni": 2.54}, "neighbours": {"Co1": "8 Co (2 at 2.46, 2 at 2.48 and 4 at 2.55 Å), 2 Rh at 2.52 Å and 2 Ni at 2.55 Å [cuboctahedron]", "Co2": "8 Co (2 at 2.46, 2 at 2.47 and 4 at 2.55 Å), 2 Rh at 2.53 Å and 2 Ni at 2.54 Å [cuboctahedron]", "Ni": "4 Co (2 at 2.54 and 2 at 2.55 Å), 6 Rh (4 at 2.55 and 2 at 2.62 Å) and 2 Ni at 2.61 Å [cuboctahedron]", "Rh": "4 Co (2 at 2.52 and 2 at 2.53 Å), 6 Ni (4 at 2.55 and 2 at 2.62 Å) and 2 Rh at 2.65 Å [cuboctahedron]"}, "lowest_mixture_of_other_formulas": [{"formula": "Co7Rh6", "space_group": "R-3m", "share_of_atoms": 0.542, "formation_energy_eV_per_atom": -0.029, "structure_is_from": "our own calculations"}, {"formula": "CoNi", "space_group": "Pmma", "share_of_atoms": 0.405, "formation_energy_eV_per_atom": -0.024, "structure_is_from": "our own calculations"}, {"formula": "CoNi8", "space_group": "I4/mmm", "share_of_atoms": 0.054, "formation_energy_eV_per_atom": -0.007, "structure_is_from": "Alexandria"}], "energy_above_that_mixture_meV_per_atom": 41}, "run_times": {"relaxation_and_ground_state": ["The learned potential PET-OMat, first guess at the structure, which DFT may not use (8 atoms): 7 s on 4 vCPUs (AMD EPYC).", "r²SCAN single point, 19 runs (8 atoms): from 15 s (448 k-points, light settings) to 59 s (448 k-points, spin-polarised, light settings) on 4 vCPUs (Intel Xeon), summing to 12 min.", "r²SCAN single point, 25 runs (spin-polarised): from 6 s to 43 s (both of those: 16 atoms, 224 k-points, light settings) on 16 vCPUs, summing to 9.5 min.", "r²SCAN relaxation, 5 runs (spin-polarised): from 8 s (8 atoms, 450 k-points, 5 steps) to 36 s (8 atoms, 900 k-points, 4 steps) on 16 vCPUs, summing to 2.0 min.", "r²SCAN single point with band energies (8 atoms, 900 k-points, bands at 414 k-points, spin-polarised): 12 s on 16 vCPUs (AMD EPYC).", "Together these used 4.0 vCPU-hours."]}}